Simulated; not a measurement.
{"formula": "Rb5Li6B11O22", "space_group": "C2", "property": "Bader charges", "method": {"name": "r²SCAN, with Bader's analysis of the density", "program": "our DFT code", "known_error": "In our tests on over 100 crystals, our DFT code's and VASP's mean charges of an element differed by 0.01 e in the median, and by about 0.3 e at most, in perchlorates, where our DFT code's match a calculation with all the electrons."}, "notes": ["A Bader charge is not an oxidation state: in a salt it's usually smaller, and in an alloy it also counts how the atoms share the space.", "Our own script averages the atoms' charges, and gives any maximum of the density on a bond between two like atoms of a non-metal or metalloid to those atoms.", "The remaining notes are on the crystal's structure and ground state.", "The gap in r²SCAN is typically 20 to 30% too narrow, by our tests."], "structure": {"cell": {"a": 11.636, "b": 7.111, "c": 13.756, "beta": 106.98}, "sites": [["Rb", "2a", 0, 0, 0], ["Rb", "4c", 0.1795, 0.145, 0.7873], ["Rb", "4c", 0.2019, 0.3383, 0.4112], ["Li", "4c", 0.0805, 0.5249, 0.5946], ["Li", "4c", 0.2084, 0.3115, 0.046], ["Li", "4c", 0.2254, 0.6758, 0.7678], ["B", "2b", 0, 0.1488, 0.5], ["B", "4c", 0.0053, 0.8547, 0.4093], ["B", "4c", 0.0127, 0.7161, 0.7654], ["B", "4c", 0.0485, 0.4173, 0.164], ["B", "4c", 0.1457, 0.5602, 0.9257], ["B", "4c", 0.1572, 0.9091, 0.3162], ["O", "2b", 0, 0.3376, 0.5], ["O", "2b", 0, 0.7477, 0.5], ["O", "4c", 0.0462, 0.0453, 0.5892], ["O", "4c", 0.0517, 0.5333, 0.2454], ["O", "4c", 0.0629, 0.4119, 0.9144], ["O", "4c", 0.0633, 0.75, 0.6813], ["O", "4c", 0.07, 0.8637, 0.2253], ["O", "4c", 0.1181, 0.7105, 0.8587], ["O", "4c", 0.1305, 0.8771, 0.4067], ["O", "4c", 0.1408, 0.3125, 0.1587], ["O", "4c", 0.2362, 0.4805, 0.6831], ["O", "4c", 0.2504, 0.0558, 0.0012]], "relaxed_in": "r²SCAN", "starting_structure": "a measured one from the Crystallography Open Database"}, "values": {"mean_charges_e": {"Rb": 0.88, "Li": 0.9, "B": 2.41, "O": -1.65}, "mean_basin_volumes_Å3": {"Rb": 27.0, "Li": 3.1, "B": 1.5, "O": 16.8}}, "ground_state": {"method": "r²SCAN", "program": "our DFT code", "energy_above_hull_meV_per_atom": 2, "magnetic_order": "none"}, "run_times": {"this_property": ["Our DFT code, r²SCAN single point with Bader charges (44 atoms, 72 k-points): 59 s on 16 vCPUs (AMD EPYC)."]}}